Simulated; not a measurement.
{"formula": "Zr2SbSe6", "space_group": "C2/m", "property": "plasma frequency and Fermi velocity", "method": {"name": "r²SCAN+rVV10", "program": "The DFT code and BoltzTraP2 26.3.1", "known_error": "In our tests on 28 metals, its plasma frequencies missed the measured ones by 13% in the median and were mostly too high, most of all in the magnets Fe and FeSn, at 1.7 and 2.6 times the measured."}, "notes": ["BoltzTraP2 interpolated the bands from 614 irreducible k-points. The sums over the Fermi surface are at 300 K, without spin–orbit coupling. The plasma frequency is Drude's, unscreened. All electrons are taken to have one mean free path λ, which isn't calculated. Correlations that make electrons heavier are left out."], "structure": {"cell": {"a": 17.107, "b": 3.771, "c": 7.628, "beta": 103.11}, "sites": [["Zr", "4i", 0.3294, 0, 0.6618], ["Sb", "2a", 0, 0, 0], ["Se", "4i", 0.166, 0, 0.0857], ["Se", "4i", 0.1691, 0, 0.5911], ["Se", "4i", 0.494, 0, 0.7347]], "relaxed_in": "r²SCAN+rVV10", "starting_structure": "a calculated one from the Alexandria database"}, "values": {"plasma_frequency_eV": 1.64, "rms_fermi_velocity_1e5_m_per_s": 3.29, "resistivity_times_mean_free_path_1e-16_ohm_m2": 64.1, "lowest_plasma_frequency_eV": 0.79, "highest_plasma_frequency_eV": 1.99, "resistivity_times_mean_free_path_along_best_axis_1e-16_ohm_m2": 45.5, "resistivity_times_mean_free_path_along_worst_axis_1e-16_ohm_m2": 221}, "ground_state": {"method": "r²SCAN+rVV10", "program": "dft", "energy_above_hull_meV_per_atom": 56, "magnetic_order": "none"}, "notes_on_the_results": {"notes": ["The plasma frequency is 1.99 eV at 27° from [101], 1.87 along b and 0.79 at 16° from [10−1], with a root mean square of 1.64. On their own k-mesh, these sums have 0.25 states per eV and atom at the Fermi level.", "The resistivity times λ is 45.5 × 10⁻¹⁶ Ω m² at 26° from [101], 49.2 along b and 221 at 16° from [10−1], with a harmonic mean of 64.1."]}, "run_times": {"this_property": ["r²SCAN+rVV10 single point with band energies, 5 runs (9 atoms, 225 k-points): from 12 s (bands at 86 k-points) to 21 s (bands at 614 k-points) on 16 vCPUs (AMD EPYC), summing to 85 s.", "BoltzTraP2, band interpolation and Boltzmann transport, 3 runs (9 atoms, 4 bands): from 6 s (86 irreducible k-points) to 7 s (614 irreducible k-points) on 4 vCPUs (AMD EPYC), summing to 19 s.", "Together these used 24 vCPU-minutes."]}}